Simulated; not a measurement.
{"material": "amorphous Ba₀.₇Zr₀.₃O₁.₃ on Si", "family": "amorphous insulators on silicon, germanium and other cubic channels", "design": {"channel": "Si", "host": "Ba", "guest": "Zr", "share": 0.3, "nitrogen": 0}, "what": "one periodic stack of amorphous Ba₀.₇Zr₀.₃O₁.₃ and Si(001), with two interfaces", "formula": "Ba31Zr13O73Si88", "method": "A stack is periodic, with two abrupt interfaces on Si(001), and has no native oxide, interlayer, hydrogen or fixed charge. The insulator has just enough extra anions to take the electrons of the faces' cut bonds. The insulator was melted and quenched between the faces by the learned potential PET-MAD, with every mass set to 25 u, under restraints that keep the channel whole, its back bonds free of anions, the anions apart and the film unpolarised. Then r²SCAN relaxed it for up to about eight steps at one k-point, with the channel's inner planes held, and lined up the two sides by the potentials at their atoms. The insulator's edges are medians over 6 cells of the glass alone, which PET-MAD quenched and r²SCAN relaxed. They are from PBE0 with 1/ε∞ of exact exchange, in one snapshot of PET-MAD's zero-point and 300 K vibrations. The channel's edges are HSE06's at r²SCAN's lattice, with the valence edge raised as spin–orbit coupling raises r²SCAN's. The code is our DFT code, but for the channel's lattice and spin–orbit shift and the glass's ε∞, which are VASP's.", "check_against_measurements": {"summary": "This method failed its check, against internal photoemission from one group on 12 channels and photoemission from seven groups on silicon. Between channels, a change in the insulator's conduction edge over the channel's valence edge was 0.68 eV off (root mean square), where 0.5 was allowed and predicting no change gives 0.70. A change of insulator was 0.69 eV off for electrons, against 0.64, and 0.87 for holes, against 0.92. Without silica, both were about twice as far off as predicting no change. Against internal photoemission, the conduction edges of insulators other than silica lay 0.5 eV too low on silicon, on average, and 0.5 eV too high on germanium. Barriers for holes were 0.7 eV too high on average, and Al₂O₃'s and HfO₂'s on silicon 0.9 to 2.3 eV too high. Nine of the alloy channels weren't compared, SiGe among them. The channel's gap, which the barrier for electrons subtracts, is unchecked, as are the density, the permittivity and the bonds.", "properties": {}}, "caveats": ["The potential feels no long-range field, and it sets where the ions near the interface end up, and so the interface's dipole. Melting eight pairs again in r²SCAN moved their mean barriers by up to 0.7 eV, and the standard errors leave that out.", "A stack has a gap if r²SCAN gives it over 0.3 eV at its one k-point. The others are averaged in, and the mean is unsound if they are the majority.", "By our own rule, a cell is partly crystallised if its cations' strongest Bragg peak is over half a perfect crystal's. Glassy ones have 0.15 to 0.4 of it, and some lie between.", "The hybrid's gaps of these glasses can miss those of real films by about 2 eV either way. Silica's is 9.9 eV against a measured 8.9 (Afanas'ev and Stesmans, 2000)."], "this_stack": {"electron_barrier_ev": 1.526, "hole_barrier_ev": 2.241, "r2scan_gap_at_one_k_point_ev": 1.225}, "mean_of_all_stacks": {"electron_barrier_ev": 1.215, "hole_barrier_ev": 2.553, "percent_with_a_gap": 90.0}, "partly_crystallised": false, "strongest_bragg_peak_of_the_cations": 0.235, "mean_atom_of_the_channel_faces": {"bonds_to_insulator_anions": 2.0, "bonds_to_insulator_cations": 0.0, "bonds_along_the_face": 0.0, "share_with_under_four_bonds": 0.0}, "largest_force_left_ev_angstrom": 0.087, "quench_ps": 13.8, "structure_from_learned_potential": {"lattice_angstrom": [[10.88, 0.0, 0.0], [0.0, 10.88, 0.0], [0.0, 0.0, 35.525]], "sites_fractional": [["Si", 0.0213, 0.0206, 0.3835], ["Si", 0.2218, 0.2335, 0.3788], ["Si", 0.9802, 0.4773, 0.38], ["Si", 0.2745, 0.7687, 0.3817], ["Si", 0.4765, 0.9793, 0.3864], ["Si", 0.7696, 0.2752, 0.3815], ["Si", 0.5147, 0.5348, 0.3799], ["Si", 0.7302, 0.7301, 0.3881], ["Si", 0.1199, 0.3745, 0.3406], ["Si", 0.375, 0.1229, 0.3461], ["Si", 0.1257, 0.8758, 0.346], ["Si", 0.3776, 0.6349, 0.3406], ["Si", 0.6221, 0.3801, 0.3452], ["Si", 0.8752, 0.1256, 0.3454], ["Si", 0.6251, 0.8751, 0.3482], ["Si", 0.8716, 0.6289, 0.3468], ["Si", 0.996, 0.2467, 0.3046], ["Si", 0.2499, 0.9998, 0.3066], ["Si", 0.9995, 0.7504, 0.3077], ["Si", 0.2512, 0.5018, 0.3055], ["Si", 0.499, 0.25, 0.3074], ["Si", 0.7485, 0.999, 0.3079], ["Si", 0.5066, 0.7573, 0.3051], ["Si", 0.7506, 0.5027, 0.3066], ["Si", 0.125, 0.125, 0.268], ["Si", 0.375, 0.375, 0.268], ["Si", 0.125, 0.625, 0.268], ["Si", 0.375, 0.875, 0.268], ["Si", 0.625, 0.125, 0.268], ["Si", 0.875, 0.375, 0.268], ["Si", 0.625, 0.625, 0.268], ["Si", 0.875, 0.875, 0.268], ["Si", 0.0, 0.0, 0.2297], ["Si", 0.25, 0.25, 0.2297], ["Si", 0.0, 0.5, 0.2297], ["Si", 0.25, 0.75, 0.2297], ["Si", 0.5, 0.0, 0.2297], ["Si", 0.75, 0.25, 0.2297], ["Si", 0.5, 0.5, 0.2297], ["Si", 0.75, 0.75, 0.2297], ["Si", 0.125, 0.375, 0.1914], ["Si", 0.375, 0.125, 0.1914], ["Si", 0.125, 0.875, 0.1914], ["Si", 0.375, 0.625, 0.1914], ["Si", 0.625, 0.375, 0.1914], ["Si", 0.875, 0.125, 0.1914], ["Si", 0.625, 0.875, 0.1914], ["Si", 0.875, 0.625, 0.1914], ["Si", 0.0, 0.25, 0.1531], ["Si", 0.25, 0.0, 0.1531], ["Si", 0.0, 0.75, 0.1531], ["Si", 0.25, 0.5, 0.1531], ["Si", 0.5, 0.25, 0.1531], ["Si", 0.75, 0.0, 0.1531], ["Si", 0.5, 0.75, 0.1531], ["Si", 0.75, 0.5, 0.1531], ["Si", 0.125, 0.125, 0.1148], ["Si", 0.375, 0.375, 0.1148], ["Si", 0.125, 0.625, 0.1148], ["Si", 0.375, 0.875, 0.1148], ["Si", 0.625, 0.125, 0.1148], ["Si", 0.875, 0.375, 0.1148], ["Si", 0.625, 0.625, 0.1148], ["Si", 0.875, 0.875, 0.1148], ["Si", 0.0006, 0.9992, 0.0772], ["Si", 0.2508, 0.2497, 0.0744], ["Si", 0.0019, 0.4961, 0.0753], ["Si", 0.2509, 0.7469, 0.0773], ["Si", 0.5011, 0.998, 0.0761], ["Si", 0.7426, 0.2586, 0.0778], ["Si", 0.5003, 0.498, 0.0742], ["Si", 0.7511, 0.7473, 0.0751], ["Si", 0.1206, 0.367, 0.0342], ["Si", 0.38, 0.124, 0.0362], ["Si", 0.1209, 0.8666, 0.0397], ["Si", 0.3694, 0.6214, 0.037], ["Si", 0.6258, 0.3746, 0.0335], ["Si", 0.8709, 0.132, 0.0442], ["Si", 0.623, 0.8701, 0.0368], ["Si", 0.8767, 0.6202, 0.0364], ["Si", 0.9617, 0.2574, 0.9987], ["Si", 0.2618, 0.9756, 0.0039], ["Si", 0.0228, 0.7226, 0.9983], ["Si", 0.2275, 0.5138, 0.9973], ["Si", 0.5342, 0.2129, 0.9955], ["Si", 0.7464, 0.0175, 0.0061], ["Si", 0.4709, 0.7678, 0.9986], ["Si", 0.7748, 0.483, 0.9951], ["Ba", 0.9167, 0.0965, 0.5623], ["Zr", 0.7296, 0.731, 0.6542], ["Zr", 0.7961, 0.7682, 0.8192], ["O", 0.6223, 0.625, 0.397], ["Ba", 0.02, 0.6453, 0.8865], ["O", 0.6425, 0.1794, 0.6878], ["Zr", 0.7226, 0.1127, 0.8121], ["Ba", 0.465, 0.3212, 0.8019], ["Ba", 0.4659, 0.6048, 0.4944], ["Zr", 0.455, 0.2212, 0.7098], ["O", 0.079, 0.1151, 0.8971], ["O", 0.1455, 0.0287, 0.8154], ["O", 0.1246, 0.1288, 0.3943], ["O", 0.3803, 0.3427, 0.6769], ["O", 0.1312, 0.2042, 0.5498], ["O", 0.3155, 0.3867, 0.5838], ["Ba", 0.8229, 0.3888, 0.4768], ["O", 0.3672, 0.8764, 0.9896], ["O", 0.8469, 0.7638, 0.764], ["O", 0.503, 0.5062, 0.863], ["O", 0.7209, 0.2457, 0.9051], ["O", 0.3243, 0.6658, 0.5491], ["O", 0.4318, 0.497, 0.4168], ["O", 0.0401, 0.9123, 0.6075], ["Zr", 0.3158, 0.8923, 0.6998], ["O", 0.7567, 0.2998, 0.7948], ["Ba", 0.1535, 0.4994, 0.5415], ["O", 0.8017, 0.6819, 0.8708], ["Ba", 0.7452, 0.4516, 0.8579], ["O", 0.1249, 0.6189, 0.9853], ["O", 0.5802, 0.9648, 0.9123], ["O", 0.9746, 0.974, 0.4237], ["O", 0.6441, 0.1119, 0.9867], ["Ba", 0.4345, 0.6024, 0.609], ["Ba", 0.6478, 0.9042, 0.7376], ["O", 0.7163, 0.2315, 0.4213], ["Ba", 0.3849, 0.9966, 0.8095], ["O", 0.9769, 0.5283, 0.8092], ["Ba", 0.4965, 0.2738, 0.4424], ["O", 0.5833, 0.1204, 0.7682], ["O", 0.8237, 0.0868, 0.7573], ["Ba", 0.0017, 0.9464, 0.7618], ["O", 0.729, 0.5446, 0.9569], ["Ba", 0.7879, 0.5418, 0.7489], ["O", 0.232, 0.6888, 0.4184], ["O", 0.3718, 0.8734, 0.3964], ["O", 0.866, 0.625, 0.6341], ["Ba", 0.5067, 0.4903, 0.9364], ["O", 0.8734, 0.3718, 0.9855], ["O", 0.8903, 0.1228, 0.8434], ["Ba", 0.5752, 0.025, 0.6288], ["Ba", 0.7576, 0.0152, 0.4501], ["Ba", 0.5466, 0.2979, 0.559], ["O", 0.6484, 0.645, 0.8042], ["Ba", 0.7283, 0.7967, 0.9328], ["O", 0.0734, 0.9146, 0.5079], ["Ba", 0.2162, 0.8945, 0.5637], ["O", 0.5724, 0.3586, 0.7365], ["O", 0.862, 0.3367, 0.7118], ["O", 0.2841, 0.4597, 0.9592], ["O", 0.2598, 0.3078, 0.4173], ["O", 0.724, 0.1818, 0.5968], ["Ba", 0.2367, 0.2346, 0.9334], ["O", 0.1556, 0.5627, 0.7143], ["Ba", 0.0825, 0.705, 0.6613], ["Ba", 0.7864, 0.6341, 0.5652], ["O", 0.1312, 0.9059, 0.7021], ["O", 0.982, 0.1796, 0.9594], ["Ba", 0.9761, 0.0342, 0.6596], ["O", 0.8711, 0.1669, 0.4951], ["Zr", 0.0114, 0.9677, 0.9435], ["O", 0.2626, 0.4929, 0.4785], ["O", 0.1071, 0.8712, 0.8992], ["O", 0.3305, 0.7561, 0.6635], ["Zr", 0.7299, 0.2375, 0.7359], ["O", 0.8853, 0.989, 0.9044], ["O", 0.9592, 0.3541, 0.8815], ["O", 0.4182, 0.0411, 0.6878], ["O", 0.05, 0.5107, 0.4196], ["O", 0.3828, 0.8349, 0.7475], ["O", 0.6306, 0.4835, 0.5888], ["Zr", 0.5573, 0.1343, 0.903], ["O", 0.9364, 0.5691, 0.5134], ["Zr", 0.0364, 0.984, 0.8577], ["O", 0.7828, 0.7771, 0.4275], ["Ba", 0.1485, 0.3352, 0.7008], ["O", 0.9732, 0.8288, 0.8296], ["Ba", 0.4202, 0.5632, 0.7159], ["O", 0.6288, 0.7745, 0.6101], ["O", 0.5857, 0.4059, 0.494], ["Ba", 0.1457, 0.6501, 0.779], ["Zr", 0.2371, 0.2261, 0.5953], ["O", 0.5275, 0.0375, 0.4246], ["O", 0.8745, 0.3786, 0.394], ["O", 0.845, 0.9612, 0.9772], ["O", 0.3689, 0.551, 0.7889], ["Ba", 0.0137, 0.3052, 0.812], ["Ba", 0.7453, 0.3626, 0.6431], ["O", 0.1933, 0.0163, 0.965], ["Zr", 0.4743, 0.6366, 0.8255], ["O", 0.7011, 0.9232, 0.8148], ["Ba", 0.0924, 0.114, 0.4782], ["O", 0.5829, 0.159, 0.8458], ["O", 0.5058, 0.7201, 0.9571], ["O", 0.3236, 0.2306, 0.7494], ["O", 0.3887, 0.7833, 0.8438], ["O", 0.983, 0.7787, 0.9576], ["O", 0.7789, 0.8914, 0.6748], ["O", 0.3698, 0.1015, 0.5899], ["O", 0.6389, 0.6436, 0.6942], ["Ba", 0.0074, 0.7464, 0.464], ["O", 0.3798, 0.1155, 0.89], ["Ba", 0.355, 0.8808, 0.9114], ["Zr", 0.2387, 0.4981, 0.4267], ["Zr", 0.8973, 0.1995, 0.9019], ["O", 0.4872, 0.2456, 0.9529], ["O", 0.1109, 0.2223, 0.637]]}, "structure_after_r2scan": {"lattice_angstrom": [[10.88, 0.0, 0.0], [0.0, 10.88, 0.0], [0.0, 0.0, 35.525]], "sites_fractional": [["Si", 0.0239, 0.0162, 0.383], ["Si", 0.2225, 0.2313, 0.3792], ["Si", 0.981, 0.4754, 0.3808], ["Si", 0.2758, 0.7664, 0.3818], ["Si", 0.4766, 0.977, 0.3873], ["Si", 0.769, 0.2747, 0.3815], ["Si", 0.5163, 0.5323, 0.3802], ["Si", 0.7308, 0.7272, 0.3887], ["Si", 0.1217, 0.3742, 0.3413], ["Si", 0.3763, 0.1219, 0.3467], ["Si", 0.1277, 0.8731, 0.3455], ["Si", 0.3797, 0.6335, 0.3409], ["Si", 0.6231, 0.3793, 0.345], ["Si", 0.875, 0.1236, 0.346], ["Si", 0.6256, 0.8738, 0.349], ["Si", 0.8729, 0.6274, 0.3474], ["Si", 0.9958, 0.246, 0.3051], ["Si", 0.2509, 0.9998, 0.3066], ["Si", 0.9994, 0.7493, 0.3075], ["Si", 0.2518, 0.5018, 0.3056], ["Si", 0.4991, 0.2494, 0.3073], ["Si", 0.7482, 0.9982, 0.308], ["Si", 0.5073, 0.7575, 0.3052], ["Si", 0.7512, 0.5027, 0.3066], ["Si", 0.125, 0.125, 0.268], ["Si", 0.375, 0.375, 0.268], ["Si", 0.125, 0.625, 0.268], ["Si", 0.375, 0.875, 0.268], ["Si", 0.625, 0.125, 0.268], ["Si", 0.875, 0.375, 0.268], ["Si", 0.625, 0.625, 0.268], ["Si", 0.875, 0.875, 0.268], ["Si", 0.0, 0.0, 0.2297], ["Si", 0.25, 0.25, 0.2297], ["Si", 0.0, 0.5, 0.2297], ["Si", 0.25, 0.75, 0.2297], ["Si", 0.5, 0.0, 0.2297], ["Si", 0.75, 0.25, 0.2297], ["Si", 0.5, 0.5, 0.2297], ["Si", 0.75, 0.75, 0.2297], ["Si", 0.125, 0.375, 0.1914], ["Si", 0.375, 0.125, 0.1914], ["Si", 0.125, 0.875, 0.1914], ["Si", 0.375, 0.625, 0.1914], ["Si", 0.625, 0.375, 0.1914], ["Si", 0.875, 0.125, 0.1914], ["Si", 0.625, 0.875, 0.1914], ["Si", 0.875, 0.625, 0.1914], ["Si", 0.0, 0.25, 0.1531], ["Si", 0.25, 0.0, 0.1531], ["Si", 0.0, 0.75, 0.1531], ["Si", 0.25, 0.5, 0.1531], ["Si", 0.5, 0.25, 0.1531], ["Si", 0.75, 0.0, 0.1531], ["Si", 0.5, 0.75, 0.1531], ["Si", 0.75, 0.5, 0.1531], ["Si", 0.125, 0.125, 0.1148], ["Si", 0.375, 0.375, 0.1148], ["Si", 0.125, 0.625, 0.1148], ["Si", 0.375, 0.875, 0.1148], ["Si", 0.625, 0.125, 0.1148], ["Si", 0.875, 0.375, 0.1148], ["Si", 0.625, 0.625, 0.1148], ["Si", 0.875, 0.875, 0.1148], ["Si", 0.0005, 0.9999, 0.0778], ["Si", 0.2513, 0.25, 0.0747], ["Si", 0.0025, 0.4961, 0.0756], ["Si", 0.2512, 0.747, 0.0775], ["Si", 0.5017, 0.9981, 0.0762], ["Si", 0.7429, 0.2588, 0.078], ["Si", 0.5001, 0.4985, 0.0746], ["Si", 0.7504, 0.7483, 0.0756], ["Si", 0.1225, 0.368, 0.0344], ["Si", 0.3815, 0.1258, 0.0368], ["Si", 0.1218, 0.8696, 0.0405], ["Si", 0.3711, 0.6229, 0.0373], ["Si", 0.626, 0.3767, 0.0341], ["Si", 0.8729, 0.133, 0.0448], ["Si", 0.624, 0.8712, 0.0369], ["Si", 0.8772, 0.6227, 0.0375], ["Si", 0.9624, 0.2608, 0.9997], ["Si", 0.2638, 0.9779, 0.005], ["Si", 0.0237, 0.7258, 0.0002], ["Si", 0.2292, 0.5167, 0.9978], ["Si", 0.5356, 0.2162, 0.9962], ["Si", 0.7479, 0.0195, 0.0068], ["Si", 0.4719, 0.7696, 0.999], ["Si", 0.7755, 0.486, 0.9966], ["Ba", 0.9342, 0.0825, 0.5582], ["Zr", 0.7396, 0.7276, 0.656], ["Zr", 0.8494, 0.7353, 0.8174], ["O", 0.6223, 0.6229, 0.3983], ["Ba", 0.0393, 0.6481, 0.8974], ["O", 0.6624, 0.1817, 0.6876], ["Zr", 0.7406, 0.098, 0.8118], ["Ba", 0.4991, 0.3268, 0.8034], ["Ba", 0.4731, 0.5962, 0.4925], ["Zr", 0.4751, 0.2149, 0.7114], ["O", 0.0827, 0.1104, 0.8995], ["O", 0.141, 0.0496, 0.8179], ["O", 0.1248, 0.1262, 0.3941], ["O", 0.3893, 0.3357, 0.6809], ["O", 0.1444, 0.2026, 0.5487], ["O", 0.3321, 0.3775, 0.5847], ["Ba", 0.8299, 0.3831, 0.4764], ["O", 0.3666, 0.8767, 0.9903], ["O", 0.8881, 0.7511, 0.7592], ["O", 0.5238, 0.521, 0.8632], ["O", 0.7273, 0.2514, 0.9042], ["O", 0.3378, 0.658, 0.5491], ["O", 0.4328, 0.491, 0.4167], ["O", 0.0596, 0.8881, 0.6094], ["Zr", 0.3321, 0.8895, 0.6998], ["O", 0.7611, 0.2998, 0.7964], ["Ba", 0.1651, 0.4888, 0.5417], ["O", 0.8284, 0.6864, 0.8732], ["Ba", 0.7616, 0.4609, 0.8599], ["O", 0.1242, 0.6208, 0.9865], ["O", 0.5801, 0.9727, 0.9164], ["O", 0.9834, 0.9647, 0.4235], ["O", 0.6465, 0.1165, 0.9886], ["Ba", 0.4502, 0.5947, 0.6093], ["Ba", 0.6652, 0.8721, 0.743], ["O", 0.7143, 0.232, 0.4215], ["Ba", 0.3825, 0.0125, 0.8082], ["O", 0.9376, 0.557, 0.8101], ["Ba", 0.4941, 0.2664, 0.4433], ["O", 0.6165, 0.1024, 0.7665], ["O", 0.8671, 0.1087, 0.7612], ["Ba", 0.0194, 0.9442, 0.7616], ["O", 0.731, 0.5491, 0.9583], ["Ba", 0.7955, 0.5374, 0.746], ["O", 0.2315, 0.6854, 0.4182], ["O", 0.3714, 0.8716, 0.3976], ["O", 0.8755, 0.6151, 0.6397], ["Ba", 0.5113, 0.4945, 0.9366], ["O", 0.8748, 0.3756, 0.9866], ["O", 0.9002, 0.1303, 0.8458], ["Ba", 0.5976, 0.0186, 0.6312], ["Ba", 0.7646, 0.0143, 0.4467], ["Ba", 0.5626, 0.2887, 0.5608], ["O", 0.6644, 0.6616, 0.8017], ["Ba", 0.7314, 0.8011, 0.9314], ["O", 0.0769, 0.9127, 0.5094], ["Ba", 0.2312, 0.8825, 0.5628], ["O", 0.59, 0.3531, 0.7376], ["O", 0.8807, 0.3343, 0.7131], ["O", 0.2843, 0.4673, 0.9586], ["O", 0.2592, 0.3015, 0.4186], ["O", 0.7478, 0.1677, 0.597], ["Ba", 0.2402, 0.239, 0.9333], ["O", 0.1697, 0.5491, 0.7174], ["Ba", 0.0949, 0.6997, 0.6636], ["Ba", 0.8027, 0.623, 0.5682], ["O", 0.149, 0.9084, 0.7012], ["O", 0.984, 0.1844, 0.9603], ["Ba", 0.989, 0.0244, 0.6568], ["O", 0.8849, 0.1597, 0.4926], ["Zr", 0.0144, 0.9731, 0.9441], ["O", 0.2653, 0.4892, 0.478], ["O", 0.1115, 0.8738, 0.9015], ["O", 0.3449, 0.746, 0.6659], ["Zr", 0.7491, 0.2322, 0.7368], ["O", 0.8889, 0.9887, 0.9044], ["O", 0.9732, 0.3561, 0.8816], ["O", 0.437, 0.0371, 0.6881], ["O", 0.0486, 0.5085, 0.4209], ["O", 0.3876, 0.8357, 0.7492], ["O", 0.6485, 0.4714, 0.5924], ["Zr", 0.5639, 0.1389, 0.9024], ["O", 0.946, 0.5589, 0.5151], ["Zr", 0.036, 0.9825, 0.8584], ["O", 0.7843, 0.773, 0.4284], ["Ba", 0.1611, 0.3226, 0.7012], ["O", 0.0178, 0.8151, 0.8291], ["Ba", 0.4255, 0.5583, 0.7172], ["O", 0.6432, 0.7656, 0.6107], ["O", 0.5906, 0.3961, 0.4952], ["Ba", 0.1526, 0.6446, 0.7805], ["Zr", 0.2506, 0.2177, 0.5942], ["O", 0.5264, 0.0323, 0.4263], ["O", 0.8752, 0.3764, 0.3945], ["O", 0.8445, 0.9649, 0.977], ["O", 0.3845, 0.5541, 0.7908], ["Ba", 0.0037, 0.2959, 0.8087], ["Ba", 0.7767, 0.3493, 0.6427], ["O", 0.1958, 0.0229, 0.9665], ["Zr", 0.4928, 0.649, 0.8249], ["O", 0.7711, 0.9157, 0.8116], ["Ba", 0.1064, 0.1078, 0.4759], ["O", 0.5946, 0.1352, 0.8446], ["O", 0.5074, 0.7228, 0.9575], ["O", 0.3556, 0.2144, 0.7542], ["O", 0.4076, 0.7946, 0.8442], ["O", 0.9832, 0.7819, 0.9595], ["O", 0.7864, 0.8901, 0.675], ["O", 0.382, 0.0929, 0.5888], ["O", 0.6432, 0.6562, 0.6976], ["Ba", 0.0107, 0.7416, 0.4639], ["O", 0.3866, 0.1283, 0.889], ["Ba", 0.3599, 0.8881, 0.9114], ["Zr", 0.2389, 0.4938, 0.4263], ["Zr", 0.9049, 0.2045, 0.9019], ["O", 0.4908, 0.2502, 0.9536], ["O", 0.1247, 0.2149, 0.6362]]}, "definitions": "The barrier for holes is the channel's valence edge less the insulator's, and that for electrons is the insulator's conduction edge less the channel's. By our own rule, the glass's valence edge passes over one filled level for every 20 anions, which in oxides usually puts it 0.2 to 0.7 eV under the highest, and with nitrogen can put it further. Its conduction edge passes over up to as many empty levels that are spread over fewer than ten atoms.", "run_times": ["r²SCAN and HSE06 on the channel's crystal in our DFT code (8 atoms): 26 s on 16 vCPUs (Intel Xeon).", "melt, quench and vibrations of the glass with PET-MAD, 6 runs (92 atoms): 1,248 to 2,220 s each on 4 vCPUs (AMD EPYC, Intel Xeon).", "r²SCAN relaxation of the glass in our DFT code, 6 runs (92 atoms): 288 to 543 s each on 16 vCPUs (AMD EPYC, Intel Xeon).", "levels of the glass in our DFT code, once with HSE06 and twice with dielectric-dependent PBE0, 6 runs (92 atoms): 293 to 688 s each on 16 vCPUs (AMD EPYC, Intel Xeon).", "melt and quench of the insulator on the channel with PET-MAD, 10 runs (205 atoms): 508 to 1,392 s each on 16 vCPUs (AMD EPYC, Intel Xeon).", "r²SCAN relaxation of the stack in our DFT code, 10 runs (205 atoms): 138 to 370 s each on 16 vCPUs (AMD EPYC, Intel Xeon)."]}